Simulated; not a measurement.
{"formula": "VMo2S4", "space_group": "C2/m", "property": "effective masses", "method": {"name": "HSE06 without spin–orbit coupling or phonons, as the bare bands' conductivity masses, averaged over each edge's carriers at 300 K", "program": "dft"}, "notes": ["The masses are averaged over any magnetic domains, with the moments held in their order, which a real crystal may have lost at 300 K.", "Holes at 300 K, from the DFT code's levels in HSE06, without spin–orbit coupling, which isn't set up here for magnets. The sums are on a k-mesh of 1,600 points, which is filled where there are carriers. HSE06's levels were found at 830 distinct points, and give a gap of 0.83 eV.", "HSE06 can open a false gap in a magnetic chalcogenide, pnictide or intermetallic compound of V, Cr, Fe, Co or Ni that is really a metal, or make a real gap far too wide: in one of our tests three times the measured one.", "The remaining notes are on the crystal's structure and ground state.", "r²SCAN can choose the wrong magnetic order, or give one to a crystal that really has none."], "caution": "Some of these results are doubtful; see the notes after them.", "structure": {"cell": {"a": 13.026, "b": 3.256, "c": 5.961, "beta": 113.73}, "sites": [["V", "2a", 0, 0, 0], ["Mo", "4i", 0.2571, 0, 0.3154], ["S", "4i", 0.1087, 0, 0.4483], ["S", "4i", 0.3616, 0, 0.0229]], "relaxed_in": "r²SCAN", "starting_structure": "a measured one from the Crystallography Open Database"}, "values": {"electron_mass_mₑ": 0.94, "electron_mass_in_the_lightest_direction_mₑ": 0.42, "electron_mass_in_the_heaviest_direction_mₑ": 7.1, "electron_density_of_states_mass_mₑ": 2.2, "effective_density_of_conduction_states_at_300_K_per_cm3": 8e+19, "hole_mass_mₑ": 2.0, "hole_mass_in_the_lightest_direction_mₑ": 1.2, "hole_mass_in_the_heaviest_direction_mₑ": 3.1, "hole_density_of_states_mass_mₑ": 2.7, "effective_density_of_valence_states_at_300_K_per_cm3": 1.1e+20}, "ground_state": {"method": "r²SCAN", "program": "dft", "energy_above_hull_meV_per_atom": 21, "magnetic_order": "antiferromagnetic"}, "notes_on_the_results": {"notes": ["Electrons at 300 K, from the DFT code's levels in HSE06, without spin–orbit coupling, which isn't set up here for magnets. The sums are on a k-mesh of 2,400 points, which is filled where there are carriers. HSE06's levels were found at 582 distinct points, and give a gap of 0.83 eV.", "Over all their valleys, the conductivity mass is 0.42 mₑ along b, 1.45 at 25° from the normal to the bc plane and 7.06 at 25° from c, with a harmonic mean of 0.94. The density-of-states mass is 2.16 mₑ, and so the complexity factor is 3.5, which is that mass over the conductivity mass's harmonic mean in all three directions, both unrounded, to the power 3/2. Among the calculated states within 0.1 eV of the edge, the next band of its spin lies at least 0.67 eV higher at the same wavevector.", "The magnetic cell is twice as large as the crystal's primitive cell. That folds the bands, so the next band can be the same one, brought from another wavevector.", "Over all their valleys, the conductivity mass is 1.24 mₑ at 8° from the normal to the bc plane, 2.48 along b and 3.08 at 8° from c, with a harmonic mean of 1.95. The density-of-states mass is 2.65 mₑ, and so the complexity factor is 1.6, which is that mass over the conductivity mass's harmonic mean in all three directions, both unrounded, to the power 3/2. Among the calculated states within 0.1 eV of the edge, the next band of its spin lies at least 0.25 eV lower at the same wavevector.", "The remaining notes are on the crystal's structure and ground state.", "In its magnetic order, a distortion strains the crystal by up to 0.2%, which is averaged out in the structure that is given.", "Calculated moments can open a gap as narrow as this crystal's in one that is really a metal, as r²SCAN's do in TaSe₂, though a real gap may also be wider."], "on_the_method": {"known_error": "We have no test on magnets or on so narrow a gap, and in our tests on 15 crystals without moments and with gaps over 1 eV, HSE06's electron masses were typically 10% from the measured ones, while holes' are less sure."}}, "run_times": {"this_property": ["HSE06 single point with band energies, 80 runs (14 atoms, 36 k-points, spin-polarised): from 2.6 min (bands at 1 k-point) to 25 min (bands at 20 k-points) on 16 vCPUs, summing to 10 h.", "PBEsol+U single point, 2 runs (14 atoms, 12 k-points, spin-polarised): 4 to 11 s each on 4 vCPUs (AMD EPYC).", "PBEsol+U search for the lowest filling of the orbitals (14 atoms, 12 k-points, spin-polarised, light settings): 34 s on 4 vCPUs (AMD EPYC).", "Together these used 166 vCPU-hours."]}}